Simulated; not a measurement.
{"formula": "La4Ge2Bi", "space_group": "I-42d", "property": "relaxed structure and formation energy", "method": {"name": "r²SCAN", "program": "dft", "known_error": "On alloys and other crystals with few anions or none in our tests, it missed measured formation enthalpies by 0.05 eV per atom and volumes by 1.5% on average. Its competing phases and elements may have used any of our builds. Put on one zero, their energies agreed within 0.13 meV per atom in nine of ten, but about one magnetic run in fifty ended in another state."}, "notes": ["A learned potential took the relaxation's first steps, and DFT finished it. No distortion of lower symmetry was looked for, except any that an order of spins or orbitals brings, so the crystal may be unstable against one.", "The values with spin–orbit coupling rest on a further run, with no atom moved and the spins started along c. All the others leave it out.", "The hull is built from a list of measured and predicted phases of these elements, in the same method. Most of those were relaxed by a learned potential and then loosely by DFT, which in a few left the potential's cell as it was.", "Without spin–orbit coupling, which lowers free atoms of Tl, Pb, Bi and Po, the cohesive energy is too high.", "The states at the Fermi level are averaged over about 0.1 eV.", "The formation energy is relative to double hcp La, diamond Ge and rhombohedral Bi.", "Our list of phases has no other structure of this formula, so none was compared."], "caution": "Some of these results are doubtful; see the notes after them.", "structure": {"cell": {"a": 9.619, "c": 9.484}, "sites": [["La", "16e", 0.0669, 0.1738, 0.3195], ["Ge", "8d", 0.3684, 0.25, 0.125], ["Bi", "4a", 0, 0, 0]], "relaxed_in": "r²SCAN", "before_relaxation": {"source": "a calculated one from the Alexandria database", "space_group": "I-42d", "cell": {"a": 9.574, "c": 9.51}, "sites": [["La", "16e", 0.0693, 0.1735, 0.3172], ["Ge", "8d", 0.3707, 0.25, 0.125], ["Bi", "4a", 0, 0, 0]]}}, "values": {"formation_energy_eV_per_atom": -1.013, "energy_above_hull_meV_per_atom": 21, "cohesive_energy_eV_per_atom": 4.69, "band_gap_eV": 0.0, "states_at_fermi_level_per_eV_per_atom": 0.66, "unenhanced_sommerfeld_coefficient_mJ_per_K2_per_mol_of_atoms": 1.56, "density_g_per_cm3": 6.89, "volume_Å3_per_atom": 31.34, "magnetic_order": "ferromagnetic", "kind_of_order_is_decided_in_this_method": false, "net_moment_μB_per_formula_unit": 0.72, "formation_energy_with_spin_orbit_eV_per_atom": -1.008, "band_gap_with_spin_orbit_eV": 0.0, "states_at_fermi_level_with_spin_orbit_per_eV_per_atom": 0.65, "dimensions_of_bonding": 3, "is_polar": false, "nearest_neighbours_Å": {"La–Ge": 3.05, "La–Bi": 3.27}, "neighbours": {"La": "4 Ge at 3.05 to 3.51 Å, 2 Bi at 3.27 and 3.52 Å and 3 La (1 at 3.58, 1 at 3.68 and 1 at 3.97 Å)", "Ge": "8 La at 3.05 to 3.51 Å", "Bi": "8 La (4 at 3.27 and 4 at 3.52 Å)"}, "lowest_mixture_of_other_formulas": [{"formula": "La4Ge3", "space_group": "I-43d", "share_of_atoms": 0.6, "formation_energy_eV_per_atom": -0.974, "structure_is_by_analogy": true}, {"formula": "La5GeBi2", "space_group": "Pnma", "share_of_atoms": 0.229, "formation_energy_eV_per_atom": -0.986, "structure_is_by_analogy": true}, {"formula": "LaBi", "space_group": "Fm-3m", "share_of_atoms": 0.171, "formation_energy_eV_per_atom": -1.312, "structure_is_from": "the Materials Project"}], "energy_above_that_mixture_meV_per_atom": 21}, "notes_on_the_results": {"notes": ["The relaxed crystal is itself among the listed phases, one from Alexandria.", "The magnetic order is undecided, since the lowest states are too close to rank with confidence. DFT often gives a metal weak moments that the real one lacks, so this one's may not be real."]}, "run_times": {"relaxation_and_ground_state": ["The learned potential PET-MAD, first guess at the structure, which DFT may not use (14 atoms): 12 s on 4 vCPUs (AMD EPYC).", "r²SCAN single point, 3 runs (14 atoms): from 60 s (6×6×6 k-mesh) to 2.8 min (6×6×6 k-mesh, spin-polarised) on 4 vCPUs, summing to 5.7 min.", "r²SCAN relaxation, 2 runs (14 atoms, 5×5×5 k-mesh): 46 s (5 steps) and 4.8 min (spin-polarised, 6 steps) on 4 vCPUs.", "r²SCAN single point (14 atoms, 5×5×5 k-mesh, light settings): 22 s on 4 vCPUs (AMD EPYC).", "r²SCAN single point, 7 runs (14 atoms, 5×5×5 k-mesh, spin-polarised, light settings): 16 to 41 s each on 16 vCPUs (AMD EPYC), summing to 2.9 min.", "r²SCAN single point with band energies, 2 runs (14 atoms, 6×6×6 k-mesh, spin-polarised): 88 s (bands at 3 k-points) and 2.7 min (bands at 59 k-points) on 4 vCPUs (AMD EPYC 9R45).", "r²SCAN single point with density of states (14 atoms, 45 k-points, 360-point k-mesh for the density of states, spin-polarised): 2.3 min on 4 vCPUs (Intel Xeon 6975P-C).", "r²SCAN+SOC single point with density of states (14 atoms, 45 k-points, 360-point k-mesh for the density of states): 24 min on 4 vCPUs (Intel Xeon Platinum 8488C).", "Together these used 3.6 vCPU-hours."]}}